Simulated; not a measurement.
{"formula": "HgBeO2", "space_group": "I-42d", "property": "Bader charges", "method": {"name": "r²SCAN, with Bader's analysis of the density", "program": "our DFT code", "known_error": "In our tests on over 100 crystals, our DFT code's and VASP's mean charges of an element differed by 0.01 e in the median, and by about 0.3 e at most, in perchlorates, where our DFT code's match a calculation with all the electrons."}, "notes": ["A Bader charge is not an oxidation state: in a salt it's usually smaller, and in an alloy it also counts how the atoms share the space.", "Our own script averages the atoms' charges, and gives any maximum of the density on a bond between two like atoms of a non-metal or metalloid to those atoms.", "The values leave out spin–orbit coupling."], "caution": "The crystal's structure or ground state is in some doubt; see the notes after the results.", "structure": {"cell": {"a": 4.696, "c": 7.843}, "sites": [["Hg", "4a", 0, 0, 0], ["Be", "4b", 0, 0, 0.5], ["O", "8d", 0.3635, 0.25, 0.125]], "relaxed_in": "r²SCAN", "starting_structure": "a calculated one from the Alexandria database"}, "values": {"mean_charges_e": {"Hg": 0.96, "Be": 1.76, "O": -1.36}, "mean_basin_volumes_Å3": {"Hg": 17.3, "Be": 1.4, "O": 12.3}}, "ground_state": {"method": "r²SCAN", "program": "our DFT code", "energy_above_hull_meV_per_atom": 148, "magnetic_order": "none"}, "notes_on_the_results": {"notes": ["The remaining notes are on the crystal's structure and ground state.", "In r²SCAN, a gap as narrow as this crystal's is often half the real one, or less."]}, "run_times": {"this_property": ["Our DFT code, r²SCAN single point with Bader charges (8 atoms, 432 k-points): 10 s on 4 vCPUs (AMD EPYC)."]}}